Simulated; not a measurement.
{"material": "amorphous Hf₅₆Al₄₄ oxide", "family": "amorphous high-κ oxides", "design": {"base": "Al", "second": "Hf", "second_percent": 56, "third": null, "third_percent": 0, "fourth": null, "fourth_percent": 0, "nitrogen": 0}, "nominal_atomic_percent": {"Al": 15.83, "Hf": 20.14, "O": 64.03}, "method": "One cell of this glass, which learned potentials quenched from the melt and DFT then relaxed. One cell's values scatter about the glass's. Springs kept the hot anions from pairing. So fast a quench leaves more disorder than a real glass has, and the composition may really crystallise or unmix. VASP then calculated the cells in r²SCAN+rVV10 at one k-point, without spin. A cell counts as relaxed if no force is over 0.15 eV/Å. A learned potential proposes how the ions follow a strain or a field, and directions in which it slides are pinned. That can leave one cell's modulus a fifth too high. The moduli are Voigt's averages, an upper bound. Neighbours are counted within 1.32 times the cation's usual distance to its three nearest anions, and their means are over the cations. The mean bond length averages each kind of bond's median. The formation energy is from the elements' crystals and molecules, whose runs had their own cutoff and k-meshes, with no correction. The electrons' responses are plain r²SCAN's. The spectrum is of independent electrons on a finer mesh, with the empty bands raised by HSE06's shift. Tauc's line is fitted where α is 30,000 to 200,000 per cm, and no gap is given where it ends well below the cells' lowest transitions. The index is at 633 nm, from ε∞ in a finite field, with that spectrum's dispersion.", "check_against_measurements": {"summary": "Against measurements on dense films and bulk glasses of oxides and oxynitrides, this method's mean error, and its root-mean-square error in a change, were: density 1% low and 5% (45 cases); Young's modulus 18% low and 21% (29 cases); index 1% high and 3% (34 cases); dielectric constant κ 3% low and 37% (76 cases); Tauc gap 13% low and 23% (31 cases, and 1 with no value). Over amorphous materials of all sorts, they were 1% high and 2% for 50 bond lengths, and 1% high and 13% for 53 coordination numbers. No formation energy or thermal conductivity was compared.", "properties": {"density": {"bar": "met", "least_change_taken_as_resolved": "12%"}, "Young's modulus": {"bar": "missed, with an error in a change of 21% (23% among films), against a bar of 11% and 64% for predicting no change", "least_change_taken_as_resolved": "26%"}, "refractive index": {"bar": "missed, with an error in a change of 4.1% among films, against a bar of 3.5% and 19% for predicting no change", "least_change_taken_as_resolved": "7%"}, "dielectric constant κ": {"bar": "missed, with an error in a change of 37% (45% among films), against a bar of 15% and 90% for predicting no change", "least_change_taken_as_resolved": "57%"}, "Tauc gap": {"bar": "missed, with an error in a change of 23%, against a bar of 9% and 39% for predicting no change", "least_change_taken_as_resolved": "26%"}, "mean bond length": {"bar": "missed, with an error in a change of 2.7% among films, against a bar of 2% and 22% for predicting no change", "least_change_taken_as_resolved": "4%"}, "mean coordination number": {"bar": "missed, with an error in a change of 13% (15% among films), against a bar of 10% and 69% for predicting no change", "least_change_taken_as_resolved": "17%"}}}, "atoms_in_the_cell": {"Al": 16, "Hf": 20, "O": 64}, "density_g_per_cm3": 7.228, "youngs_modulus_gpa": 150.858, "mean_coordination": 5.611, "mean_bond_length_angstrom": 1.997, "formation_energy_ev_per_atom": -3.509, "static_dielectric_constant": 14.603, "refractive_index": 1.946, "tauc_gap_ev": 5.618, "bulk_modulus_gpa": 140.649, "shear_modulus_gpa": 57.09, "electronic_dielectric_constant": 3.694, "hse06_gap_between_levels_at_gamma_ev": 5.346, "failures": [], "structure_from_the_learned_potential": {"cubic_cell_side_angstrom": 10.507, "positions_angstrom": {"Al": [[6.226, 1.442, 7.697], [4.062, 2.959, 8.583], [7.758, 2.81, 2.959], [6.172, 1.522, 4.963], [5.506, 6.835, 3.957], [1.419, 1.854, 9.572], [8.153, 7.13, 7.408], [3.588, 5.038, 3.107], [8.073, 0.387, 9.355], [6.532, 2.227, 0.308], [2.742, 4.594, 0.412], [6.561, 9.135, 5.781], [0.832, 4.781, 8.546], [3.438, 8.183, 5.092], [9.563, 7.846, 4.855], [5.825, 8.712, 8.812]], "Hf": [[6.154, 4.95, 9.271], [1.486, 7.528, 2.019], [6.7, 9.801, 1.919], [2.862, 0.021, 7.56], [9.813, 10.488, 1.277], [3.948, 5.361, 6.123], [1.762, 10.319, 3.724], [10.203, 9.186, 7.93], [1.08, 2.67, 2.282], [9.016, 7.155, 0.121], [3.8, 10.029, 0.368], [5.187, 6.871, 0.917], [9.504, 3.978, 0.181], [4.478, 1.851, 2.657], [9.765, 2.064, 7.352], [9.256, 0.299, 4.635], [3.025, 7.409, 8.813], [9.427, 5.253, 3.351], [7.484, 4.427, 5.884], [1.413, 3.253, 5.323]], "O": [[6.942, 6.386, 0.025], [8.421, 10.483, 2.767], [0.102, 3.12, 9.008], [2.138, 5.697, 9.376], [5.299, 0.825, 0.859], [9.281, 0.052, 6.813], [0.173, 9.335, 4.679], [5.787, 0.327, 3.446], [0.547, 4.097, 3.777], [3.238, 8.032, 0.429], [8.444, 8.858, 0.987], [0.964, 4.164, 0.886], [5.812, 5.657, 5.396], [6.216, 0.295, 6.216], [8.608, 6.273, 4.935], [9.35, 3.773, 6.435], [8.737, 8.029, 8.836], [9.854, 5.486, 9.333], [4.168, 1.566, 7.507], [2.284, 1.885, 3.953], [4.995, 2.607, 4.342], [3.698, 6.514, 4.326], [6.523, 10.394, 8.762], [7.54, 3.74, 10.297], [0.533, 1.592, 0.601], [5.225, 5.627, 2.615], [9.305, 3.124, 2.121], [2.824, 9.849, 5.651], [6.314, 2.746, 1.983], [0.411, 7.491, 0.373], [2.635, 0.526, 9.707], [0.001, 7.025, 3.402], [7.708, 4.306, 3.846], [3.215, 7.149, 6.736], [6.486, 2.81, 6.477], [4.568, 4.485, 7.843], [8.025, 1.798, 8.304], [3.078, 4.25, 4.707], [3.18, 3.441, 2.013], [5.685, 8.886, 0.21], [5.655, 2.614, 9.27], [7.415, 5.54, 7.678], [9.059, 5.591, 1.435], [0.893, 9.485, 1.912], [7.852, 0.994, 0.474], [2.704, 3.137, 9.664], [4.133, 9.3, 8.574], [2.627, 8.513, 3.493], [5.226, 8.333, 5.003], [1.164, 1.173, 7.852], [1.628, 8.828, 8.179], [3.108, 0.335, 2.106], [9.722, 7.651, 6.659], [0.116, 1.707, 5.495], [6.739, 8.208, 7.275], [8.099, 9.006, 4.899], [5.029, 7.002, 9.036], [7.858, 1.826, 4.436], [1.65, 4.359, 7.002], [2.688, 5.892, 1.811], [4.561, 4.994, 0.079], [0.091, 0.991, 3.056], [6.055, 7.95, 2.555], [9.735, 10.35, 9.56]]}}, "structure_relaxed_by_dft": {"cubic_cell_side_angstrom": 10.491, "positions_angstrom": {"Al": [[6.212, 1.435, 7.696], [4.053, 2.968, 8.564], [7.746, 2.798, 2.954], [6.158, 1.531, 4.975], [5.509, 6.811, 3.965], [1.412, 1.856, 9.549], [8.134, 7.116, 7.39], [3.583, 5.027, 3.104], [8.064, 0.37, 9.335], [6.519, 2.22, 0.306], [2.742, 4.587, 0.407], [6.551, 9.123, 5.768], [0.837, 4.78, 8.531], [3.434, 8.167, 5.083], [9.55, 7.83, 4.837], [5.816, 8.695, 8.806]], "Hf": [[6.154, 4.934, 9.253], [1.486, 7.524, 1.999], [6.699, 9.777, 1.92], [2.854, 0.023, 7.552], [9.803, 10.468, 1.266], [3.902, 5.345, 6.12], [1.771, 10.303, 3.728], [10.18, 9.163, 7.909], [1.089, 2.662, 2.284], [9.0, 7.124, 0.111], [3.786, 10.02, 0.373], [5.178, 6.855, 0.925], [9.5, 3.94, 0.184], [4.481, 1.852, 2.656], [9.743, 2.063, 7.337], [9.245, 0.304, 4.616], [3.012, 7.412, 8.81], [9.413, 5.24, 3.343], [7.465, 4.42, 5.865], [1.41, 3.237, 5.324]], "O": [[6.934, 6.37, 0.025], [8.408, 0.01, 2.75], [0.107, 3.122, 8.98], [2.14, 5.689, 9.371], [5.278, 0.833, 0.847], [9.256, 0.048, 6.805], [0.171, 9.315, 4.662], [5.781, 0.331, 3.442], [0.534, 4.072, 3.773], [3.232, 8.021, 0.448], [8.441, 8.832, 0.998], [0.972, 4.155, 0.883], [5.792, 5.63, 5.402], [6.199, 0.292, 6.213], [8.575, 6.271, 4.918], [9.358, 3.776, 6.408], [8.706, 8.025, 8.818], [9.839, 5.477, 9.318], [4.162, 1.566, 7.499], [2.285, 1.879, 3.973], [4.986, 2.619, 4.344], [3.693, 6.499, 4.331], [6.507, 10.374, 8.753], [7.533, 3.725, 10.284], [0.496, 1.617, 0.581], [5.217, 5.61, 2.619], [9.292, 3.112, 2.119], [2.821, 9.832, 5.64], [6.303, 2.746, 1.978], [0.413, 7.504, 0.344], [2.597, 0.514, 9.697], [0.005, 7.01, 3.397], [7.695, 4.297, 3.836], [3.206, 7.151, 6.733], [6.479, 2.8, 6.477], [4.57, 4.489, 7.83], [8.014, 1.792, 8.296], [3.047, 4.25, 4.68], [3.18, 3.433, 2.008], [5.681, 8.872, 0.221], [5.64, 2.611, 9.26], [7.414, 5.524, 7.666], [9.065, 5.572, 1.425], [0.899, 9.471, 1.91], [7.828, 0.977, 0.468], [2.699, 3.131, 9.65], [4.122, 9.296, 8.582], [2.639, 8.496, 3.472], [5.22, 8.319, 4.993], [1.179, 1.205, 7.814], [1.626, 8.825, 8.164], [3.086, 0.358, 2.102], [9.71, 7.628, 6.643], [0.103, 1.693, 5.476], [6.715, 8.187, 7.262], [8.086, 8.994, 4.881], [5.014, 7.002, 9.041], [7.843, 1.827, 4.442], [1.701, 4.365, 6.998], [2.682, 5.877, 1.808], [4.556, 4.982, 0.079], [0.106, 0.987, 3.043], [6.059, 7.927, 2.56], [9.73, 10.331, 9.54]]}}, "run_times": ["melt and quench on the learned potential PET-MAD-S 1.6, 6 runs (100 to 103 atoms): 4,019 to 4,903 s each on 4 vCPUs (Intel Xeon).", "r²SCAN+rVV10 relaxation in VASP, 6 runs (100 to 103 atoms): 232 to 485 s each on 16 vCPUs (AMD EPYC, Intel Xeon).", "r²SCAN response to a field in VASP, 4 runs (100 to 103 atoms): 766 to 1,653 s each on 16 vCPUs (AMD EPYC, Intel Xeon).", "r²SCAN+rVV10 force constants in VASP, 4 runs (100 to 103 atoms): 515 to 827 s each on 16 vCPUs (AMD EPYC, Intel Xeon).", "r²SCAN+rVV10 elastic constants in VASP, 6 runs (100 to 103 atoms): 650 to 1,843 s each on 16 vCPUs (AMD EPYC, Intel Xeon).", "HSE06 levels in VASP, 4 runs (100 to 103 atoms): 132 to 432 s each on 16 vCPUs (AMD EPYC, Intel Xeon).", "r²SCAN optical spectrum in VASP, 4 runs (100 to 103 atoms): 606 to 809 s each on 16 vCPUs (AMD EPYC)."]}